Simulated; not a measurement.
{"formula": "LaAgZnAs2", "space_group": "P3m1", "property": "Seebeck coefficient against doping and temperature", "of": {"carriers": "electrons"}, "method": {"name": "Boltzmann equation at a constant relaxation time, on r²SCAN's bands with spin–orbit coupling", "program": "The DFT code and BoltzTraP2 26.3.1", "known_error": "In our tests on 18 doped crystals with gaps under 1 eV in r²SCAN, it missed 76 measured coefficients by 24 μV/K in the median, and nine in ten by under 100."}, "notes": ["BoltzTraP2 interpolated the bands from 326 k-points that symmetry leaves distinct, and misses further points near the edges by about 1 meV.", "Each mass is that of one parabolic band with as many electrons and the same conductivity or Seebeck coefficient. Those are of the electrons alone, and count the undoped crystal's own among them.", "The values without an axis are for grains of all orientations side by side.", "While one sign of carrier conducts, the coefficient depends on how the relaxation time changes with energy, and not on its length. The second set of values has scattering in proportion to the density of states, which in doped crystals missed measurements by more, nearly always falling short, and sometimes had the wrong sign.", "Doping only moves the Fermi level in the static crystal's bands, which is crude at 10²¹ per cm³. Phonon drag and polarons are left out, and whether the crystal can be so doped or so heated isn't calculated."], "caution": "Some of these results are doubtful; see the notes after them.", "values": {"net_doping_per_cm3": [1e+18, 1e+19, 1e+20, 1e+21], "seebeck_coefficient_microvolt_per_K": {"300 K": [-368, -218, -148, -67], "600 K": [-543, -411, -250, -122], "900 K": [-45, -404, -321, -160]}, "seebeck_coefficient_with_scattering_by_density_of_states_microvolt_per_K": {"300 K": [-247, -76, -14, -2], "600 K": [-340, -210, -70, -28], "900 K": [116, -178, -140, -53]}, "seebeck_coefficient_by_axis_microvolt_per_K": {"a": {"300 K": [-359, -212, -160, -81], "600 K": [-543, -432, -274, -141], "900 K": [-16, -412, -344, -177]}, "c": {"300 K": [-381, -225, -132, -30], "600 K": [-542, -379, -210, -70], "900 K": [-124, -387, -268, -108]}}, "conductivity_over_relaxation_time_1e18_per_ohm_m_s": {"300 K": [0.081, 0.71, 5.6, 44], "600 K": [0.06, 0.55, 5.0, 41], "900 K": [0.3, 0.52, 4.3, 37]}, "conductivity_over_relaxation_time_by_axis_1e18_per_ohm_m_s": {"a": {"300 K": [0.071, 0.59, 4.6, 47], "600 K": [0.055, 0.49, 4.7, 45], "900 K": [0.33, 0.54, 4.5, 42]}, "c": {"300 K": [0.1, 0.94, 7.6, 37], "600 K": [0.07, 0.65, 5.7, 31], "900 K": [0.24, 0.49, 4.0, 26]}}, "undoped_seebeck_coefficient_microvolt_per_K": {"300 K": 55, "600 K": 45, "900 K": 38}, "undoped_seebeck_coefficient_with_scattering_by_density_of_states_microvolt_per_K": {"300 K": -3, "600 K": 138, "900 K": 160}, "undoped_seebeck_coefficient_by_axis_microvolt_per_K": {"a": {"300 K": 247, "600 K": 136, "900 K": 66}, "c": {"300 K": -441, "600 K": -194, "900 K": -44}}, "undoped_conductivity_over_relaxation_time_1e18_per_ohm_m_s": {"300 K": 4.6e-05, "600 K": 0.024, "900 K": 0.3}, "undoped_conductivity_over_relaxation_time_by_axis_1e18_per_ohm_m_s": {"a": {"300 K": 4.9e-05, "600 K": 0.026, "900 K": 0.34}, "c": {"300 K": 3.8e-05, "600 K": 0.02, "900 K": 0.23}}, "undoped_carriers_of_each_sign_per_cm3": {"300 K": 260000000000000.0, "600 K": 1.8e+17, "900 K": 2.8e+18}, "fermi_level_above_the_conduction_band_bottom_eV": {"300 K": [-0.03, 0.04, 0.13, 0.29], "600 K": [-0.17, -0.05, 0.08, 0.26], "900 K": [-0.27, -0.18, 0.0, 0.23]}, "conductivity_mass_in_electron_masses": {"300 K": [0.35, 0.4, 0.5, 0.65], "600 K": [0.51, 0.52, 0.56, 0.69], "900 K": [0.63, 0.63, 0.65, 0.77]}, "seebeck_mass_in_electron_masses": {"300 K": [0.38, 0.52, 1.3, 2.3], "600 K": [1.2, 1.2, 1.6, 2.3], "900 K": [1.7, 1.8, 1.9, 2.2]}, "highest_power_factor_over_relaxation_time_1e10_W_per_m_K2_s": {"300 K": 19, "600 K": 61, "900 K": 95}, "doping_at_that_power_factor_per_cm3": {"300 K": 1e+21, "600 K": 1e+21, "900 K": 1e+21}, "seebeck_coefficient_at_that_power_factor_microvolt_per_K": {"300 K": -67, "600 K": -122, "900 K": -160}, "with_a_coefficient_of_at_least_100_microvolt_per_K": {"highest_power_factor_over_relaxation_time_1e10_W_per_m_K2_s": {"300 K": 15}, "doping_at_that_power_factor_per_cm3": {"300 K": 3e+20}, "seebeck_coefficient_at_that_power_factor_microvolt_per_K": {"300 K": -101}}, "gap_of_these_bands_eV": 0.5}, "structure": {"cell": {"a": 4.334, "c": 7.013}, "sites": [["La", "1a", 0, 0, 0], ["Ag", "1b", "1/3", "2/3", 0.3516], ["Zn", "1c", "2/3", "1/3", 0.6082], ["As", "1b", "1/3", "2/3", 0.7359], ["As", "1c", "2/3", "1/3", 0.2401]], "relaxed_in": "r²SCAN", "starting_structure": "a calculated one from the Materials Project"}, "ground_state": {"method": "r²SCAN", "program": "dft", "energy_above_hull_meV_per_atom": 23, "magnetic_order": "none"}, "notes_on_the_results": {"notes": ["The undoped crystal's own electrons and holes change the coefficient by 10 μV/K or more up to 10¹⁸ per cm³ at 600 K and up to 10¹⁹ at 900 K, and the second set's often at heavier doping and lower temperature too. Those values hang on the gap, and on giving electrons and holes the same relaxation time. r²SCAN usually makes a gap too narrow. HSE06 gives these bands a gap of 0.71 eV.", "The bands have a gap of 0.50 eV, against a gap of 0.56 eV without spin–orbit coupling. r²SCAN puts empty f bands too low and filled ones too high, so these results would be unreliable if the narrow f bands of La lay near a band edge, which this calculation doesn't tell.", "Within 0.3 eV of their bottom, the conduction bands have minima at Γ (one valley), at L (3 valleys, 0.12 eV higher) and at A (one valley, 0.21 eV higher). Valleys with a barrier of under 15 meV between them count as one.", "The undoped values hang on the gap, and the coefficient above all on the assumption that electrons and holes have the same relaxation time. At 300 K the two sets disagree even in its sign, so the bands alone don't settle it. At 300 K they hold only for a perfect crystal, since a real one's defects can outnumber so few carriers.", "The highest power factor is sought among the dopings of 10¹⁷ to 10²¹ per cm³ that give the coefficient the carriers' own sign, and leave the Fermi level within 0.5 eV of the gap. At 300, 600 and 900 K it is still rising at one of those limits. At 300 K its coefficient is under 100 μV/K in size, so the carriers' own conduction of heat would leave a poor thermoelectric.", "The remaining notes are on the crystal's structure and ground state.", "At its size, the gap in r²SCAN is typically 20 to 40% too narrow, by our tests, and can be under half the real one."]}, "run_times": {"this_property": ["r²SCAN+SOC single point with band energies, 3 runs (5 atoms, 196 k-points): from 11 s (bands at 54 k-points) to 18 s (bands at 171 k-points) on 16 vCPUs (AMD EPYC), summing to 46 s.", "r²SCAN+SOC single point with band energies (5 atoms, 196 k-points, bands at 21 k-points): 41 s on 4 vCPUs (Intel Xeon).", "BoltzTraP2, band interpolation and Boltzmann transport (5 atoms, 10 bands, 326 irreducible k-points): 26 s on 4 vCPUs (Intel Xeon).", "BoltzTraP2, band interpolation and search for valleys (5 atoms, 10 bands, 326 irreducible k-points): 26 s on 4 vCPUs (Intel Xeon).", "Together these used 18 vCPU-minutes."]}}